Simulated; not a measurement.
{"series": "Cu(P(CH3)3)(Cp)* → Cu(cyclo[CCHCHCHCH])(P(CH3)3)* + H* (Cp is cyclopentadienyl, C5H5) on θ-CuAl₂(001)", "what_changes": "the layer that covers the face", "about": "These values are gathered from the members' own records, and the series may have further members that aren't given here. A pair of members is compared in the methods that have both. The methods disagree on it if two put it in opposite orders, each by more than any stated margin, and it's otherwise too close to tell if one is within that margin. Signs are counted likewise. A percentage is null where the mean size is within the margin. Agreement between methods doesn't show that they're right.", "quantities": [{"quantity": "the top above the free molecule, in eV", "methods_and_checks": ["Plane-wave PAW DFT. rev-vdW-DF2 made the structures and vibrations, from starts that learned potentials proposed, and r²SCAN+rVV10, optB88-vdW and RPBE are single points on those structures. optB88-vdW is close kin to rev-vdW-DF2, so their agreement shows little. RPBE has no dispersion, so it binds large fragments too weakly, to the slab and to each other. A star marks what is adsorbed. Energies are electronic, with no zero-point energy unless they say so. PET-MAD ran with D3 dispersion. A covered cell keeps its whole layer, and no barrier to getting through that is counted. Against 15 barriers of small molecules on Ru, Rh, Ir and NiAl, derived from measurements (three are those of functionals that match molecular beams, one of them RPBE), the mean absolute error was 0.41 eV (46% of the mean size) in rev-vdW-DF2, 0.50 (55%) in r²SCAN+rVV10, 0.35 (39%) in optB88-vdW and 0.16 (18%) in RPBE. On average rev-vdW-DF2 put the 7 from the gas 0.56 eV (77%) too low, the 5 splittings on the surface 0.29 eV (31%) too low and the 3 recombinations 0.28 eV (22%) too high. In rev-vdW-DF2, 29 differences between them of over 0.2 eV (0.87 on average) were 58% off, and 86% had the right sign. So rev-vdW-DF2 missed our pass mark (0.2 eV and 25%, with differences under 50% off and 85% right in sign). RPBE met it. Trends between faces are barely tested. No measured case had a halogen, a precursor or a large ligand, or was on Mo or a silicide. That check is of clean faces. Among spectators only two values were checked, water's binding among O on Ru and CO's barrier to burning among O on Rh (with 0.44 of a layer, against the measured 0.5), and the mean absolute error was 0.18 eV (20% of the mean size) in rev-vdW-DF2, 0.33 (37%) in r²SCAN+rVV10, 0.18 (21%) in optB88-vdW and 0.27 (30%) in RPBE. These are too few for a pass."], "members": [{"member": "none", "rev-vdW-DF2": -0.72, "r²SCAN+rVV10": -0.79, "optB88-vdW": -0.85, "RPBE": 0.52}, {"member": "CH3CH(CH2)CH3*, 5 in the cell, or 2.7 a nm² (CH3CH(CH2)CH3 is isobutyl, C4H9)", "note": "Its own record lists doubts.", "rev-vdW-DF2": -0.88, "r²SCAN+rVV10": -1.24, "optB88-vdW": -1.19, "RPBE": 1.44}, {"member": "(Cp)*, 6 in the cell, or 3.3 a nm² (Cp is cyclopentadienyl, C5H5)", "note": "Its own record lists doubts. ", "rev-vdW-DF2": 0.28, "r²SCAN+rVV10": 0.28, "optB88-vdW": -0.05, "RPBE": 2.79}, {"member": "C2H5*, 11 in the cell, or 6.0 a nm²", "note": "Its own record lists doubts. ", "rev-vdW-DF2": 2.41, "r²SCAN+rVV10": 2.1, "optB88-vdW": 2.28, "RPBE": 4.31}, {"member": "CH3*, 12 in the cell, or 6.6 a nm²", "note": "Its own record lists doubts. ", "rev-vdW-DF2": 0.46, "r²SCAN+rVV10": 0.59, "optB88-vdW": 0.29, "RPBE": 2.98}, {"member": "Al*, 29 in the cell, or 15.9 a nm²", "note": "Its own record lists doubts.", "rev-vdW-DF2": -1.01, "r²SCAN+rVV10": -1.12, "optB88-vdW": -1.16, "RPBE": 0.35}, {"member": "H*, 30 in the cell, or 16.4 a nm²", "note": "Its own record lists doubts. ", "r²SCAN+rVV10": 0.31, "optB88-vdW": 0.69, "RPBE": 2.47}, {"member": "Cu*, 40 in the cell, or 21.9 a nm²", "note": "Its own record lists doubts. ", "rev-vdW-DF2": -1.32, "r²SCAN+rVV10": -1.9, "optB88-vdW": -1.33, "RPBE": 0.74}]}]}